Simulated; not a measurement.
{"formula": "NaRu(CO3)2", "space_group": "R-3", "property": "band gap", "method": {"name": "HSE06, without phonons or spin–orbit coupling", "program": "dft", "known_error": "In our one test on a magnet of a 4d or 5d metal HSE06's gap was about 2 eV wider than the measured one, and in 44 magnetic insulators of 3d metals it missed by 0.7 eV on average."}, "notes": ["Whether the gap is direct is judged in the zone of the magnetic cell, which is twice as large as the crystal's primitive cell and folds its bands.", "An atomic sphere holds only a third to three quarters of a 4d or 5d ion's spin.", "The remaining notes are on the crystal's structure and ground state.", "r²SCAN can choose the wrong magnetic order, or give one to a crystal that really has none."], "caution": "The crystal's structure or ground state is in some doubt; see the notes after the results.", "values": {"band_gap_eV": 2.47, "gap_type": "indirect", "least_direct_gap_eV": 2.55, "sizes_of_the_largest_moments_within_atomic_spheres_μB": {"Ru": 0.67}}, "structure": {"cell": {"a": 4.751, "c": 15.96}, "sites": [["Na", "3a", 0, 0, 0], ["Ru", "3b", 0, 0, 0.5], ["C", "6c", 0, 0, 0.2379], ["O", "18f", 0.0157, 0.2781, 0.2391]], "relaxed_in": "r²SCAN", "starting_structure": "a calculated one from the Alexandria database"}, "ground_state": {"method": "r²SCAN", "program": "dft", "energy_above_hull_meV_per_atom": 1, "band_gap_eV": 0.78, "magnetic_order": "antiferromagnetic"}, "notes_on_the_results": {"notes": ["The remaining notes are on the crystal's structure and ground state.", "The ground state leaves out spin–orbit coupling, which is strong on Ru, and can change or remove the moments, and with them the order and any gap."]}, "run_times": {"this_property": ["HSE06 single point with band energies (20 atoms, 45 k-points, bands at 8 k-points, spin-polarised): 35 s on 16 vCPUs (AMD EPYC)."]}}